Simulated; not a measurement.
{"formula": "SrCaAuBi", "space_group": "F-43m", "property": "lattice thermal conductivity", "of": {"temperature_K": 600}, "method": {"name": "the phonons' Boltzmann equation with three-phonon, four-phonon and isotope scattering, and wave-like tunnelling between branches, on forces from r²SCAN+rVV10", "program": "The DFT code, phono3py 4.13 and FourPhonon 1.3, with our own scripts for the force constants", "known_error": "In our tests near 300 K, some in PBEsol, crystals that were too anharmonic for this method or had imaginary modes came out at 0.3 to 4 times the measured value."}, "notes": ["Sr and Ca are ordered here on sites with like surroundings, over which a real sample may mix them at random. The conductivity is the ordered model's. Scattering by disorder is left out, so the disordered alloy's may be several times lower, above all where it mixes unlike masses.", "Wavevectors q are in the reciprocal axes of the conventional cell.", "The vibrations are calculated without spin–orbit coupling, which can shift them with such heavy atoms.", "The remaining notes are on the crystal's structure and ground state.", "The ground state's two gaps alone don't show whether spin–orbit coupling has inverted the bands.", "Without spin–orbit coupling, the gap in r²SCAN+rVV10 of a compound of Pb, Bi or Po can be far wider than the real one, as it is in PbTe and Bi₂Te₃.", "With spin–orbit coupling a gap in r²SCAN+rVV10 is usually too narrow, unless the bands are inverted, so it needn't be nearer the real one than the gap without."], "caution": "Some of these results are doubtful; see the notes after them.", "values": {"conductivity_W_per_m_K": null}, "structure": {"cell": {"a": 7.726}, "sites": [["Sr", "4a", 0, 0, 0], ["Ca", "4b", 0.5, 0.5, 0.5], ["Au", "4c", 0.25, 0.25, 0.25], ["Bi", "4d", 0.75, 0.75, 0.75]], "relaxed_in": "r²SCAN+rVV10", "starting_structure": "a calculated one from the Alexandria database"}, "ground_state": {"method": "r²SCAN+rVV10", "program": "dft", "energy_above_hull_meV_per_atom": 54, "magnetic_order": "none"}, "notes_on_the_results": {"notes": ["The conductivity isn't settled, since in displacements as large as thermal motion's at 600 K the cubic forces are 33.7% of the harmonic ones, and we trust force constants of the lattice at rest only up to 30%. The fitted force constants give no imaginary phonon.", "Its phonons' widths are on average 37.7% of their frequencies, counting none as over 100%, where we trust this perturbation theory only up to 8%. Without four-phonon scattering, whose calculated rates are unsure once they are so high, the mean width would be 8.6%. The solution itself came to 0.26 W/(m K), as a mean over directions. That and the figures below may be far off, and count as no values. In our tests, crystals that were too anharmonic mostly came out at 0.4 to 0.9 times their measured conductivities, but CuI at 4 times. The force constants were fitted to the forces in 84 randomly displaced supercells, with Born charges found by perturbation theory with r²SCAN.", "The heat capacity is 1.43 MJ/(m³ K). In displacements as large as classical thermal motion's, the cubic forces are 34% of the harmonic ones. The strongest bonds set that figure, which says little of a loosely held atom. Over all the modes, most of which carry little heat, the phonons' widths are on average 37.7% of their frequencies, and would be 8.6% without four-phonon scattering. Four-phonon collisions make 47% of the scattering of those that carry the heat.", "Half of the heat is carried by phonons below 74 cm⁻¹, and nine tenths below 157, in a spectrum that reaches 188. Half is carried by free paths of over 0.58 nm, in modes that hold 7.7% of the heat capacity. Half is carried by phonons that are faster than 1.4 km/s, and half by those that live longer than 0.41 ps. These medians follow whichever modes still carry the heat, so more scattering can raise them.", "By frequency, in steps of 20 cm⁻¹ from zero, the shares of the heat are 26, 3, 10, 13, 4, 25, 2, 9 and 8%. By branch, counted from the lowest at each wavevector, the first 6 carry 12, 13, 4, 3, 5 and 15%, and the other 6 together 48%.", "These are the 8 modes with the largest shares of the heat on this mesh of 3,375 wavevectors, each with its number of equivalent wavevectors, its frequency, speed and lifetime, and their joint share: branch 1 at q = (1/15, 1/15, 1/15), ×8, 9 cm⁻¹, 1.7 km/s, 17 ps, 5.7%; branch 2 at q = (1/15, 1/15, 1/15), ×8, 9 cm⁻¹, 1.7 km/s, 17 ps, 5.7%; branch 3 at q = (1/15, 1/15, 1/15), ×8, 14 cm⁻¹, 2.6 km/s, 3.1 ps, 2.4%; branch 2 at q = (2/15, 2/15, 0), ×12, 15 cm⁻¹, 1.6 km/s, 6.0 ps, 1.9%; branch 1 at q = (1/5, 1/15, 1/15), ×24, 14 cm⁻¹, 1.4 km/s, 4.3 ps, 1.9%; branch 2 at q = (1/5, 1/15, 1/15), ×24, 15 cm⁻¹, 1.4 km/s, 3.3 ps, 1.6%; branch 1 at q = (2/15, 2/15, 0), ×12, 11 cm⁻¹, 1.3 km/s, 6.0 ps, 1.3%; branch 3 at q = (2/15, 0, 0), ×6, 18 cm⁻¹, 2.7 km/s, 1.8 ps, 1.1%. The modes nearest Γ also stand for the longer waves that the mesh misses, so their shares, and those of the lowest frequencies, depend on the mesh. The four-phonon rates are sampled at random, so the lifetime and share of a mode that is scattered mostly that way can be far off.", "It would be 74% higher without four-phonon scattering, the same with one isotope of each element, and the same by relaxation times, which treat every collision as resisting the flow. Tunnelling between modes gives 48% of it, or 0.12 W/(m K), which is left out of the shares of the heat above. Our own correction for the longest sound waves, which phono3py's mesh samples poorly, gives 4% of the conductivity. In grains of 100 nm, whose walls scatter every phonon, it is 0.25 W/(m K), or 96% as much. That includes 0.12 W/(m K) of tunnelling, which was calculated again with the walls' scattering added to the modes' widths. Of the heat in those grains, tunnelling aside, half is carried below 92 cm⁻¹ and nine tenths below 158, and the lowest three branches carry 26%. Tunnelling isn't calculated again for the mean values without four-phonon scattering and with one isotope of each element, but is held at 0.12 W/(m K).", "By the fitted force constants, the lowest optical mode at Γ is 41 cm⁻¹, with 63% of its kinetic energy on Au and 28% on Bi; and the lowest mode of the waves that double the cell, at L, is 28 cm⁻¹, moving the atoms mostly across the wavevector, with 95% of its kinetic energy on Au. Under 40 cm⁻¹ the fit can be off by tens of cm⁻¹, and can hide a weak instability. A mode can be low because its atoms are heavy, so these shares needn't show which atom is held most loosely.", "At 600 K its phonons are strongly damped. Heat then also shifts their frequencies, which is left out, and can change the value by a third or more.", "A separate calculation of its harmonic spectrum, by frozen waves, found no imaginary mode at its own wavevectors."]}, "run_times": {"this_property": ["Drawing of randomly displaced supercells: 1 s on 4 vCPUs (Intel Xeon).", "r²SCAN+rVV10 single point, 88 runs: from 7 s (20 atoms, 25 k-points) to 49 s (32 atoms, 30 k-points) on 16 vCPUs (AMD EPYC), summing to 30 min.", "r²SCAN DFPT permittivity and Born charges with their ground state (4 atoms, 7×7×7 k-mesh, 11×11×11 k-mesh for the density and further k-points of its own for the field's response): 2.1 min on 4 vCPUs (AMD EPYC).", "phono3py and FourPhonon, phonon Boltzmann transport with three-phonon scattering and randomly sampled four-phonon processes, after a fit of force constants to given forces (4 atoms, 3,375 three-phonon q-points): 1.9 min on 16 vCPUs (AMD EPYC).", "Together these used 8.7 vCPU-hours."]}}